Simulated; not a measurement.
{"formula": "Ba2LaFe3O9", "space_group": "P-3m1", "property": "surface energy and band edges", "of": {"face": "(0 1 -1 2)", "terminations": ["half a plane of O, with BaFeO at 0.51 Å beneath it as cut", "half a plane of O, with BaFeO at 0.45 Å beneath it as cut"]}, "method": {"name": "r²SCAN on a slab, with HSE06 for the band edges that are marked so", "program": "dft", "known_error": "Magnets with a gap are untested, and on ten faces of other crystals ionisation energies were on average 0.8 eV too low in r²SCAN and 0.4 eV off in HSE06, and up to 1.7 and 1.1 too low."}, "notes": ["The slab was started in the crystal's magnetic order, and no other was tried at the face.", "The band edges given are the crystal's own.", "The surface stress is rough: in our test on one face of a metal, it went from 0.8 to 1.9 N/m with the mesh and the thickness.", "The moments are sizes, for each element's outermost atoms, however deep those lie. Each is within a sphere whose radius is about 0.4 of its atom's shortest bond, so a change in that bond at the face changes the value by that alone.", "The cut leaves half of one plane on each side, and a face that ends in a whole plane can have very different values.", "The slab's two sides differ, so its energy and stress are their means, and any pair of numbers is in the order of the terminations.", "The slab's atoms weren't shaken in DFT, so any distortion that orders the orbitals at the face may have been missed. In our tests with a U on six faces whose ions have a choice of orbitals, shaking lowered two surface energies, by 12 and 23%.", "The slab is bare and stoichiometric. A learned potential (PET-OMat) chose its cut and starting positions, from which r²SCAN relaxed it, with its middle held. A reconstruction may have been missed.", "The remaining notes are on the crystal's structure and ground state.", "r²SCAN can choose the wrong magnetic order, or give one to a crystal that really has none."], "caution": "Some of these results are doubtful; see the notes after them.", "values": {"mean_surface_energy_J_per_m2": null, "ionisation_energy_eV": [4.98, 4.94], "electron_affinity_eV": [4.56, 4.52], "ionisation_energy_hse06_eV": [5.76, 5.83], "electron_affinity_hse06_eV": [4.99, 5.06], "work_function_eV": [4.44, 4.39], "mean_tensile_surface_stress_averaged_over_directions_N_per_m": 1.3, "outer_atoms_move_out_from_slab_middle_A": [{"O": -0.02}, {"O": 0.04}], "moment_within_spheres_of_topmost_atoms_μB": [{"Fe": 3.42}, {"Fe": 2.85}], "their_moment_within_spheres_in_the_crystal_μB": [{"Fe": 3.54}, {"Fe": 2.91}]}, "structure": {"cell": {"a": 5.555, "c": 6.801}, "sites": [["Ba", "2d", "1/3", "2/3", 0.3362], ["La", "1a", 0, 0, 0], ["Fe", "1b", 0, 0, 0.5], ["Fe", "2d", "1/3", "2/3", 0.8316], ["O", "3e", 0.5, 0, 0], ["O", "6i", 0.1647, 0.8353, 0.6808]], "relaxed_in": "r²SCAN", "starting_structure": "a calculated one from the Materials Project", "slab": {"atoms": 180, "thickness_A": 16.7, "surface_cell": {"a": 5.55, "b": 23.56, "gamma": 90.0}}}, "ground_state": {"method": "r²SCAN", "program": "dft", "energy_above_hull_meV_per_atom": 22, "magnetic_order": "antiferromagnetic"}, "notes_on_the_results": {"notes": ["Relaxed in a learned potential, the crystal would itself distort in this face's cell. That may have lowered the surface energy by up to 0.12 J/m², so it isn't given as a value. The slab's free planes may have distorted too, so its other values are less sure.", "Relaxing moves O atoms by up to 1.4 Å, so the values are of a face that has rearranged, and may no longer end as it was cut.", "The slab has no gap. That may be because its faces have states of their own or charge passes between them, but also because its d or f electrons have filled other orbitals than in the crystal, so all its values are doubtful.", "In the slab's middle the Fermi level lies 0.1 eV above the crystal's gap. In a thick crystal, charge would pass between the face and the inside and bend the bands, so the ionisation energy and the affinity may be too high by about as much.", "HSE06 was run on a mesh that is coarse for a slab with no gap, so its band edges are less sure.", "The cut breaks 18.3 Ba–O (2.78 to 2.85 Å), 9.2 Fe–O (1.90 to 2.07 Å) and 9.2 La–O (2.66 to 2.78 Å) bonds per nm², for the two new faces together.", "In r²SCAN+U (U = 2.5 eV on Fe) the crystal has a gap of 0.16 eV. Here it's relaxed and cut without the U, which our slabs keep only for closed shells, or for magnets with a clear gap. The slab's d or f electrons may still have settled in other orbitals than the crystal's, which isn't checked directly.", "The remaining notes are on the crystal's structure and ground state.", "In its magnetic order, a distortion shifts atoms by up to 0.06 Å, which is averaged out in the structure that is given.", "Without a U, the gap in r²SCAN of a compound with moments on an open d shell can be several times too narrow."]}, "run_times": {"this_property": ["The learned potential PET-OMat, first guess at the structure, which DFT may not use (30 atoms): 14 s on 4 vCPUs (Intel Xeon).", "The learned potential PET-OMat, screening and relaxations of candidate slabs, 5 runs: from 2.5 min (at most 96 atoms, 1 face) to 10 min (at most 200 atoms, 7 faces) on 16 vCPUs (AMD EPYC), summing to 26 min.", "r²SCAN single point, 30 runs (spin-polarised): from 20 s (30 atoms, 108 k-points) to 30 min (120 atoms, 60 k-points, cell with vacuum) on 16 vCPUs, summing to 3.0 h.", "r²SCAN single point, 16 runs (spin-polarised, cell with vacuum): from 8.2 min (150 atoms, 40 k-points) to 33 min (180 atoms, 30 k-points) on 32 vCPUs, summing to 4.6 h.", "r²SCAN relaxation in a fixed cell, 11 runs (spin-polarised, cell with vacuum): from 4.0 min (90 atoms, 8 k-points, 8 steps) to 15 min (90 atoms, 21 k-points, 10 steps) on 16 vCPUs (AMD EPYC), summing to 93 min.", "r²SCAN relaxation in a fixed cell, 7 runs (spin-polarised, cell with vacuum): from 7.3 min (120 atoms, 14 k-points, 6 steps) to 32 min (180 atoms, 14 k-points, 9 steps) on 32 vCPUs, summing to 2.1 h.", "HSE06 single point with band energies (30 atoms, 36 k-points, bands at 2 k-points, spin-polarised): 2.5 min on 16 vCPUs (AMD EPYC).", "PBEsol+U single point (30 atoms, 9 k-points, spin-polarised): 13 s on 4 vCPUs (Intel Xeon).", "HSE06 single point, 4 runs (spin-polarised): from 49 s (30 atoms, 36 k-points) to 35 min (90 atoms, 8 k-points, cell with vacuum) on 16 vCPUs (AMD EPYC), summing to 82 min.", "HSE06 single point, 3 runs (90 atoms, 8 k-points, spin-polarised, cell with vacuum): 17 to 27 min each on 32 vCPUs (Intel Xeon), summing to 68 min.", "r²SCAN single point with band energies (30 atoms, 36 k-points, bands at 1 k-point, spin-polarised): 24 s on 4 vCPUs (AMD EPYC).", "r²SCAN single point with band energies (150 atoms, 40 k-points, bands at 18 k-points, spin-polarised, cell with vacuum): 9.4 min on 32 vCPUs (AMD EPYC).", "r²SCAN single point with band energies (30 atoms, 81 k-points, bands at 1 k-point, spin-polarised): 16 s on 16 vCPUs (AMD EPYC).", "Together these used 359 vCPU-hours.", "These runs were for 9 cuts of its faces together."]}}